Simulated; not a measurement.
{"formula": "Co2ZnSi", "space_group": "P4/mmm", "property": "relaxed structure and formation energy", "method": {"name": "r²SCAN", "program": "dft", "known_error": "On magnetic metals in our tests, it missed measured formation enthalpies by 0.08 eV per atom and volumes by 2% on average. Its competing phases and elements may have used any of our builds. Put on one zero, their energies agreed within 0.13 meV per atom in nine of ten, but about one magnetic run in fifty ended in another state."}, "notes": ["The hull is built from a list of measured and predicted phases of these elements, in the same method. Most of those were relaxed by a learned potential and then loosely by DFT, which in a few left the potential's cell as it was.", "In our tests the cohesive energies of 22 transition metals missed by 0.4 eV per atom on average, and a compound carries its elements' errors in proportion.", "The states at the Fermi level are averaged over about 0.1 eV.", "The formation energy is relative to ferromagnetic fcc Co (lower in r²SCAN than its usual form), hcp Zn and diamond Si.", "r²SCAN puts the magnetic metals Cr, Fe and Co too low in energy beside many of their compounds, so one that has been made can seem unstable, most of all where that element is among its competing phases. In our tests, the formation energies of CoSb, Co₂P, Zr₂Co, HfCo₂, FeGe, FeSi and Cr₃Si lay about 0.1 to 0.2 eV per atom above measured ones, but those of Pt's alloys with Cr or Fe (CrPt₃, FePt, FePt₃ and Fe₃Pt) lay about as far below.", "r²SCAN can give a metal moments that are too large, or that the real one lacks, and can choose the wrong order."], "caution": "Some of these results are doubtful; see the notes after them.", "values": {"formation_energy_eV_per_atom": -0.274, "energy_above_hull_meV_per_atom": 0, "cohesive_energy_eV_per_atom": 4.17, "band_gap_eV": 0.0, "states_at_fermi_level_per_eV_per_atom": 0.29, "unenhanced_sommerfeld_coefficient_mJ_per_K2_per_mol_of_atoms": 0.69, "density_g_per_cm3": 8.06, "volume_Å3_per_atom": 10.89, "magnetic_order": "antiferromagnetic", "kind_of_order_is_decided_in_this_method": true, "net_moment_μB_per_formula_unit": 0.0, "dimensions_of_bonding": 3, "is_polar": false, "nearest_neighbours_Å": {"Co–Si": 2.33, "Co–Zn": 2.52}, "neighbours": {"Co": "4 Si at 2.33 Å, 4 Zn at 2.52 Å and 5 Co (1 at 2.63 and 4 at 2.72 Å)", "Zn": "8 Co at 2.52 Å and 4 Zn at 2.72 Å", "Si": "8 Co at 2.33 Å and 4 Si at 2.72 Å"}, "shortest_distances_of_other_pairs_Å": {"Zn–Si": 2.94}, "lowest_mixture_of_other_formulas": [{"formula": "CoSi", "space_group": "P2_13", "share_of_atoms": 0.417, "formation_energy_eV_per_atom": -0.479, "structure_is_from": "the Materials Project"}, {"formula": "Co2Zn3", "space_group": "P4_132", "share_of_atoms": 0.417, "formation_energy_eV_per_atom": -0.069, "structure_is_from": "our own calculations"}, {"formula": "Co3Si", "space_group": "Fm-3m", "share_of_atoms": 0.167, "formation_energy_eV_per_atom": -0.24, "structure_is_by_analogy": true}], "energy_above_that_mixture_meV_per_atom": -5}, "structure": {"cell": {"a": 2.723, "c": 5.875}, "sites": [["Co", "2g", 0, 0, 0.2758], ["Zn", "1c", 0.5, 0.5, 0], ["Si", "1d", 0.5, 0.5, 0.5]], "relaxed_in": "r²SCAN", "before_relaxation": {"source": "a calculated one from the Alexandria database", "space_group": "P4/mmm", "cell": {"a": 2.721, "c": 6.083}, "sites": [["Co", "2g", 0, 0, 0.2792], ["Zn", "1c", 0.5, 0.5, 0], ["Si", "1d", 0.5, 0.5, 0.5]]}}, "notes_on_the_results": {"notes": ["A learned potential took the first steps in at least one of the crystal's relaxations, and DFT finished the one that gave this structure. The crystal may be unstable against a distortion of lower symmetry.", "Learned potentials relaxed some other structures of this formula and put them higher, and DFT didn't calculate them, so one may still be lower. The nearest is in space group Fm-3m, and is estimated to lie about 40 meV per atom higher.", "The relaxed crystal is itself among the listed phases, one from Alexandria.", "In its magnetic order, a distortion strains the crystal by up to 0.8%, which is averaged out in the structure that is given.", "Its electrons could fill whole bands, but these overlap the next by at least 1.32 eV.", "The search for the ground state also went on from the structure and moments of another calculation of this crystal, which had ended lower than its usual starts, and whose times aren't counted here. That calculation began from the same starting structure."]}, "run_times": {"relaxation_and_ground_state": ["The learned potential PET-OMat, first guess at the structure, which DFT may not use (4 atoms): 7 s on 4 vCPUs (Intel Xeon).", "r²SCAN single point, 21 runs: from 4 s (4 atoms, 726 k-points, light settings) to 46 s (8 atoms, 2,304 k-points, spin-polarised) on 4 vCPUs, summing to 4.2 min.", "r²SCAN relaxation, 2 runs (4 atoms, spin-polarised, 6 steps): 6 s (784 k-points) and 34 s (4,624 k-points) on 16 vCPUs (AMD EPYC).", "r²SCAN relaxation, 6 runs (spin-polarised): from 16 s (8 atoms, 490 k-points, 7 steps) to 56 s (8 atoms, 440 k-points, 6 steps) on 4 vCPUs, summing to 3.4 min.", "r²SCAN single point (4 atoms, 726 k-points, spin-polarised, light settings): 17 s on 4 vCPUs (Intel Xeon 6975P-C).", "r²SCAN single point with band energies (8 atoms, 1,008 k-points, bands at 405 k-points, spin-polarised): 49 s on 4 vCPUs (Intel Xeon).", "Together these used 46 vCPU-minutes."]}}